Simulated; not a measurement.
{"property": "how strain changes a hop's barrier", "host": "θ-Al2O3", "formula": "Al2O3", "defect": "an interstitial Cl", "symbol": "Cl_i", "method": "Plane-wave PAW DFT, in a supercell of 190 sites with one k-point away from Γ, Gaussian smearing of 0.01 eV and no symmetry, at 0 K and without vibrations, dispersion or spin–orbit coupling. The starts are the lowest form and the highest saddle of the lowest path for long-range travel that a search with elastic bands had found in r²SCAN, without strain and with an older build. r²SCAN relaxed the atoms to 0.005 eV/Å without strain, and to 0.01 at each strain of the series. The saddle, to twice those forces, came from a minimum-mode search that tested its curvature and order once but not its ends, and was mostly followed by relaxations across that mode and our own Newton steps along it. HSE06 and PBEsol each moved the atoms again, without strain. Each method has its own lattice and elastic constants, and its cutoff's middle is 570 eV in r²SCAN, 510 eV in HSE06 and 510 eV in PBEsol. Each relaxed cell was searched for lower electronic states. A strained one starts from the unstrained structure and magnetic order, so another form may come lower under strain. Dipoles come from the stress less the perfect supercell's, averaged over the defect's own symmetry. Charged formation energies have Kumagai and Oba's correction, with r²SCAN's static permittivity and its slope in the strain. Their dipoles take the band edge's own slope, in place of the program's estimated offset. A barrier is a plain difference of energies.", "known_error": "This kind missed its check against measurements. The main methods missed five measured migration volumes, all small, by 93% of their mean size on average. Only one was in a host with a gap, germanium, where r²SCAN has the right sign but over twice the size. No saddle's anisotropy was checked. A migration volume can depend on the supercell's size, mostly in oxides and Ge. In r²SCAN a larger supercell changed 13 of 77 migration volumes by over 10% and 0.5 Å³, with a median of 19% among those. Ten of them were among the 32 in oxides, and two among the five in Ge.", "definitions": "Strain and stress are positive in tension. The conventional cell's a lies along x and its b in the plane of x and y, and tensors are listed as xx, yy, zz, yz, xz and xy. The elastic dipole is minus the formation energy's slope in the strain, with the atoms' chemical potentials fixed. The relaxation volume is that energy's slope in the pressure, where 1 Å³ is 6.24 meV/GPa. It's the crystal's change of volume at a fixed number of sites. An atom's listed neighbours are only its nearest, and may leave out bonds that are over about a tenth longer. A charged defect's values depend on where its electrons go, and have the Fermi level tied to the valence band's top unless they name the conduction band. Where a strain splits either edge, dipoles and slopes take its mean. The barrier is the saddle's energy over the lowest form's, which needn't lie beside it, and leaves out the defect's formation. The migration dipole is the saddle's less the mean over the lowest form's orientations, and a positive migration volume means that pressure raises the barrier. Under biaxial strain the crystal is a film on the named plane with a free face, and under uniaxial stress a bar along the named direction with free sides, both by linear elasticity.", "notes": ["In its lowest form the added Cl has taken a site of O, and the lattice nearby has made room for the O that it ousted.", "This charge needn't be the stable one at a given Fermi level.", "The series changes the barrier by more than the margin at which the search met another form. No such rival was strained, so at the larger strains this needn't be the barrier to travel.", "Without strain, one such path runs only along one line, or any equivalent one, and the search found none as low that spreads further."], "host_crystal": {"space_group": "C2/m", "a_b_c_Å": {"r²SCAN": [11.809, 2.91, 5.621], "HSE06": [11.802, 2.908, 5.615], "PBEsol": [11.814, 2.919, 5.635]}, "β_in_r²SCAN_degrees": 104.1, "volume_per_atom_Å3": {"r²SCAN": 9.37, "HSE06": 9.35, "PBEsol": 9.42}, "bulk_modulus_GPa": {"r²SCAN": 203, "HSE06": 203, "PBEsol": 190}, "elastic_constants_in_r²SCAN_GPa": {"C11": 298, "C12": 123, "C13": 147, "C15": -30, "C22": 428, "C23": 71, "C25": 16, "C33": 444, "C35": 17, "C44": 83, "C46": 23, "C55": 113, "C66": 133}, "band_gap_eV": {"r²SCAN": 5.57, "HSE06": 6.6, "PBEsol": 4.55}, "gap_under_pressure_meV_per_GPa": {"r²SCAN": 44.9, "HSE06": 45.4, "PBEsol": 44.9}}, "lowest_form": {"charge": -1, "net_spin_μB": 0, "structure_in_r²SCAN": {"point_group_within_0.1_Å": "1", "in_words": "One Cl has 3 Al at 2.23 to 2.38 Å, and lies 0.37 Å from a site of O, which in the perfect crystal has 3 neighbours at a mean 1.83 Å. One O has 3 Al at 1.80 to 1.84 Å and 1 Al at 2.09 Å, and lies 0.81 Å from a site of O, which in the perfect crystal has 3 neighbours at a mean 1.83 Å. One O lies between the sites, with 4 Al at 1.92 to 2.02 Å and 2 O at 2.28 to 2.29 Å. The host's other largest moves are Al by 0.56 Å, O by 0.43 Å, Al by 0.37 Å and O by 0.36 Å.", "nearest_atoms_Å": ["Cl 0.02 -1.92 0.08", "O 1.10 0.98 -0.37", "O -1.12 0.93 0.29", "Al 0.51 0.95 1.33", "Al 0.82 -0.38 -1.56", "Al 0.79 2.51 -1.35", "Al -2.27 -0.38 -0.52", "Al -2.25 2.32 -0.54", "Al -2.30 0.98 1.93", "Al 3.18 0.97 -0.65", "Al 0.90 -1.95 2.12", "O -2.31 2.66 1.18", "O -2.42 -0.71 1.22", "Al 0.70 -3.58 -1.42"]}, "Bader_charges_and_volumes_in_r²SCAN": "Cl -0.91 e and 19.5 Å³; O -1.72 e and 11.4 Å³; O -1.71 e and 11.9 Å³; the perfect host's Al +2.59 e and 3.3 Å³; the perfect host's O -1.73 e and 13.4 Å³", "elastic_dipole_eV": {"r²SCAN": [10.7, 29.1, 33.2, 0.1, -14.5, 0.0], "HSE06": [10.2, 28.6, 33.0, 0.1, -14.5, 0.0], "PBEsol": [10.1, 26.4, 29.6, 0.2, -13.3, 0.0]}, "relaxation_volume_Å3": {"r²SCAN": 17.2, "HSE06": 16.8, "PBEsol": 16.1}, "relaxation_volume_with_the_Fermi_level_at_the_conduction_band_Å3": {"r²SCAN": 10.0, "HSE06": 9.6, "PBEsol": 8.9}}, "saddle": {"charge": -1, "net_spin_μB": 0, "structure_in_r²SCAN": {"point_group_within_0.1_Å": "-1", "in_words": "One Cl lies between the sites, with 2 Al at 2.21 Å, 2 O at 2.37 Å, 2 Al at 2.56 Å and 2 O at 2.59 Å. One O lies between the sites, with 4 Al at 1.85 to 2.01 Å. A second has the same distances. A site of O, which in the perfect crystal has 3 neighbours at a mean 1.83 Å, is empty, with 1 Al at 1.81 Å and 2 Al at 1.97 to 2.00 Å from its middle. A second has the same distances. The host's other largest moves are O by 0.34 Å and O by 0.34 Å.", "nearest_atoms_Å": ["O 2.11 -0.84 -0.68", "O -2.11 0.84 0.68", "Cl 0.00 0.00 0.00", "Al 1.73 -0.76 1.13", "Al -1.73 0.76 -1.14", "Al 1.68 -2.25 -1.78", "Al -1.68 2.25 1.78", "Al -1.66 -0.77 1.79", "Al 1.66 0.77 -1.79", "Al 4.05 -0.77 -1.11", "Al -4.05 0.77 1.11", "O 3.52 -2.39 -1.62", "O -3.52 2.39 1.62", "O 0.35 -0.79 2.44", "O -0.35 0.79 -2.44"]}, "Bader_charges_and_volumes_in_r²SCAN": "Cl -0.92 e and 17.7 Å³; O -1.71 e and 11.4 Å³; O -1.71 e and 11.4 Å³", "elastic_dipole_eV": {"r²SCAN": [21.8, 28.0, 19.9, -3.8, -4.9, -4.7], "HSE06": [21.1, 27.5, 19.7, -3.7, -4.9, -4.7], "PBEsol": [20.5, 25.9, 17.7, -3.5, -4.3, -4.4]}, "relaxation_volume_Å3": {"r²SCAN": 18.2, "HSE06": 17.8, "PBEsol": 17.9}, "relaxation_volume_with_the_Fermi_level_at_the_conduction_band_Å3": {"r²SCAN": 11.0, "HSE06": 10.5, "PBEsol": 10.7}}, "hop": {"largest_moves_between_its_ends": "Cl by (-0.1, 1.5, 0.9) Å, O by (-0.8, -0.1, -0.1) Å and O by (-0.8, -0.1, -0.1) Å", "barrier_eV": {"r²SCAN": 0.44, "HSE06": 0.42, "PBEsol": 0.37}, "migration_dipole_eV": {"r²SCAN": [11.1, -1.0, -13.3, -3.8, 9.5, -4.7], "HSE06": [11.0, -1.2, -13.3, -3.7, 9.5, -4.7], "PBEsol": [10.4, -0.4, -11.8, -3.5, 8.9, -4.4]}, "migration_volume_Å3": {"r²SCAN": 0.9, "HSE06": 1.0, "PBEsol": 1.8}, "slopes_of_the_barrier": {"meV_per_%_of_biaxial_strain": {"(0 0 1)": {"r²SCAN": -187, "HSE06": -184, "PBEsol": -187}}, "meV_per_%_of_strain_under_uniaxial_stress": {"[1 0 0]": {"r²SCAN": -188, "HSE06": -186, "PBEsol": -177}}}, "classical_rates_with_an_assumed_prefactor_of_1e13_per_s": {"at_400_°C": {"log10_of_hops_per_s": {"r²SCAN": 9.7, "HSE06": 9.8, "PBEsol": 10.3}, "factor_at_1_GPa_of_pressure": {"r²SCAN": 0.9, "HSE06": 0.9, "PBEsol": 0.82}, "range_of_the_methods_in_decades": 0.5}}}, "agreement_of_the_methods": "Each of the defect's volumes and slopes has 3 methods. Of the 7 that aren't close to zero, they agree on every sign, and their range is a median 6% of the largest size.", "series_in_r²SCAN": {"hydrostatic_pressure": {"volume_change_%": [-1.5, 0.0, 1.5], "pressure_GPa": [3.14, 0.0, -2.97], "lowest_form": {"mean_distance_from_Cl_to_its_3_nearest_Al_Å": [2.307, 2.316, 2.325]}, "saddle": {"mean_distance_from_Cl_to_its_2_nearest_Al_Å": [2.195, 2.205, 2.216]}, "barrier_eV": [0.46, 0.439, 0.424]}, "biaxial_strain_on_(0 0 1)": {"strain_%": [-2.0, -1.0, 0.0, 1.0, 2.0], "stress_GPa": [-8.51, -4.3, 0.0, 4.27, 8.45], "volume_change_per_unit_strain": 1.5, "lowest_form": {"mean_distance_from_Cl_to_its_3_nearest_Al_Å": [2.311, 2.313, 2.316, 2.318, 2.32]}, "saddle": {"mean_distance_from_Cl_to_its_2_nearest_Al_Å": [2.168, 2.186, 2.205, 2.226, 2.248]}, "barrier_eV": [0.889, 0.641, 0.439, 0.257, 0.084]}, "uniaxial_stress_along_[1 0 0]": {"strain_%": [-1.0, 0.0, 1.0], "stress_GPa": [-2.09, 0.0, 2.14], "volume_change_per_unit_strain": 0.45, "lowest_form": {"mean_distance_from_Cl_to_its_3_nearest_Al_Å": [2.318, 2.316, 2.315]}, "saddle": {"mean_distance_from_Cl_to_its_2_nearest_Al_Å": [2.192, 2.205, 2.22]}, "barrier_eV": [0.627, 0.439, 0.251]}}, "run_times": ["r²SCAN relaxation and search for lower states of the perfect supercell, in the DFT code (190 atoms): 121 s on 8 vCPUs (AMD EPYC).", "r²SCAN relaxation and search for lower states, in the DFT code (191 atoms): 151 s on 8 vCPUs (AMD EPYC).", "r²SCAN relaxations and searches for lower states under strain of the perfect supercell, in the DFT code, 3 runs (190 atoms): 175 to 450 s each on 8 vCPUs (AMD EPYC).", "r²SCAN relaxations and searches for lower states under strain, in the DFT code (191 atoms): 1,263 s on 8 vCPUs (AMD EPYC).", "r²SCAN saddle search and search for lower states, in the DFT code (191 atoms): 636 s on 8 vCPUs (Intel Xeon).", "r²SCAN saddle searches and searches for lower states under strain, in the DFT code (191 atoms): 1,144 s on 8 vCPUs (Intel Xeon).", "HSE06 relaxation and search for lower states of the perfect supercell, in the DFT code (190 atoms): 25 s on one H200.", "HSE06 relaxation and search for lower states, in the DFT code (191 atoms): 32 s on one H200.", "HSE06 saddle search and search for lower states, in the DFT code (191 atoms): 23 s on one H200.", "PBEsol relaxation and search for lower states of the perfect supercell, in the DFT code (190 atoms): 55 s on 8 vCPUs (AMD EPYC).", "PBEsol relaxation and search for lower states, in the DFT code (191 atoms): 128 s on 8 vCPUs (Intel Xeon).", "PBEsol saddle search and search for lower states, in the DFT code (191 atoms): 67 s on 8 vCPUs (AMD EPYC)."]}